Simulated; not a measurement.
{"formula": "Ta3Cu3N", "space_group": "Fd-3m", "property": "plasma frequency and Fermi velocity", "method": {"name": "r²SCAN", "program": "The DFT code and BoltzTraP2 26.3.1", "known_error": "In our tests on 28 metals, its plasma frequencies missed the measured ones by 13% in the median and were mostly too high, most of all in the magnets Fe and FeSn, at 1.7 and 2.6 times the measured."}, "notes": ["BoltzTraP2 interpolated the bands from 72 irreducible k-points. The sums over the Fermi surface are at 300 K, without spin–orbit coupling. The plasma frequency is Drude's, unscreened. All electrons are taken to have one mean free path λ, which isn't calculated. Correlations that make electrons heavier are left out."], "structure": {"origin_choice": 2, "cell": {"a": 11.401}, "sites": [["Ta", "48f", 0.4412, 0.125, 0.125], ["Cu", "16c", 0, 0, 0], ["Cu", "32e", 0.2068, 0.2068, 0.2068], ["N", "16d", 0.5, 0.5, 0.5]], "relaxed_in": "r²SCAN", "starting_structure": "a calculated one from the Alexandria database"}, "values": {"plasma_frequency_eV": 2.94, "rms_fermi_velocity_1e5_m_per_s": 3.03, "resistivity_times_mean_free_path_1e-16_ohm_m2": 18.9}, "ground_state": {"method": "r²SCAN", "program": "dft", "energy_above_hull_meV_per_atom": 54, "magnetic_order": "none"}, "notes_on_the_results": {"notes": ["On their own k-mesh, these sums have 0.47 states per eV and atom at the Fermi level."]}, "run_times": {"this_property": ["r²SCAN single point with band energies, 5 runs (28 atoms, 5×5×5 k-mesh): from 7 s (bands at 16 k-points) to 2.4 min (bands at 320 k-points) on 16 vCPUs, summing to 4.2 min.", "BoltzTraP2, band interpolation and Boltzmann transport, 3 runs (28 atoms, 10 bands): from 3 s (16 irreducible k-points) to 5 s (72 irreducible k-points) on 4 vCPUs (AMD EPYC), summing to 11 s.", "Together these used 67 vCPU-minutes."]}}